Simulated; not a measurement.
{"formula": "BeAl2O4", "space_group": "Pnma", "property": "the electronic and static permittivities, Born charges and optical vibrations at Γ", "method": {"name": "the dielectric response, starting from the crystal as relaxed in HSE06+D3", "program": "our DFT code", "run_in": "HSE06+D3", "as_run": ["Our DFT code calculated the response to a field and the vibrations at Γ by perturbation theory in HSE06+D3, for the relaxed crystal. The force constants come from a coarser k-mesh than usual, and are corrected by the change that r²SCAN shows between the two."], "by_quantity": ["birefringence: HSE06+D3, of the electrons alone, at long wavelengths; in size", "refractive index: HSE06+D3, of the electrons alone, at long wavelengths"], "in_general": "Perturbation theory gives the electronic permittivity and, except in most magnets, the Born charges. Where it can't take the ground state's functional, another stands in. Harmonic vibrations give the ions' part. Against measurements, r²SCAN's electronic permittivity was typically 5% off (HSE06's 2%), at worst 31% high or 66% low, and the top frequency 3%. Across 120 crystals, r²SCAN's static permittivity was typically 4% off below 20, and 21% above. Our DFT code gives the electrons' response and force constants. A repeat uses VASP. Our own scripts take slopes where runs give only forces or Berry phases, impose symmetry and sum rules, find the modes, and apply Gonze and Lee's formulas."}, "notes": ["Our DFT code calculated the response to a field and the vibrations at Γ by perturbation theory in HSE06+D3, for the relaxed crystal. The force constants come from a coarser k-mesh than usual, and are corrected by the change that r²SCAN shows between the two."], "structure": {"cell": {"a": 9.319, "b": 5.427, "c": 4.389}, "sites": [["Be", "4c", 0.0926, 0.25, 0.4318], ["Al", "4a", 0, 0, 0], ["Al", "4c", 0.2723, 0.25, 0.9946], ["O", "4c", 0.0903, 0.25, 0.7857], ["O", "4c", 0.4331, 0.25, 0.2408], ["O", "8d", 0.1636, 0.0156, 0.2561]], "relaxed_in": "HSE06+D3", "starting_structure": "a measured one from the Crystallography Open Database"}, "values": {"electronic_permittivity": 2.96, "static_permittivity": 8.4, "refractive_index": 1.719, "birefringence": 0.005, "lowest_optical_vibration_at_Γ_in_cm⁻¹": 169, "highest_vibration_at_Γ_without_the_longitudinal_shift_in_cm⁻¹": 1004, "highest_vibration_at_Γ_with_the_longitudinal_shift_in_cm⁻¹": 1130}, "notes_on_the_results": {"notes": ["Electronic permittivity ε∞, with the ions held: 2.95 along a, 2.97 along b and 2.95 along c, with a mean of 2.96. Well below the gap and above the vibrations, the mean gives a refractive index of 1.719, and the birefringence is 0.005.", "Born charges in e, as means over directions: Be +1.77 (principal values +1.62, +1.71 and +1.97), Al1 +2.85 (principal values +2.67, +2.72 and +3.15), Al2 +3.06, O1 −1.91 (principal values −2.18, −1.78 and −1.78), O2 −1.92 (principal values −2.21, −1.80 and −1.75), O3 −1.92 (principal values −2.21, −1.81 and −1.73).", "Static permittivity, with the ions free and the cell held: 8.81 along a, 8.57 along b and 7.86 along c, with a mean of 8.41. Of the 5.45 that the ions add to the mean, 0.82 comes from the vibration at 515 cm⁻¹ (kinetic energy 64% Al, 25% O and 11% Be), 0.56 from that at 440 cm⁻¹ (55% Al, 29% O and 16% Be) and 0.49 from that at 568 cm⁻¹ (74% O and 26% Al). The lowest vibration that adds 0.1 or more is at 363 cm⁻¹ (79% Al and 17% O), and adds 0.11. The polar vibrations' mean frequency, weighted by what each adds and taken over inverse squares, is 505 cm⁻¹.", "Optical vibrations at Γ, without the longitudinal shift, run from 169 to 1004 cm⁻¹, and number 81. The lowest one's kinetic energy is 49% Al and 44% O, and the highest one's 77% Be and 18% O. With the field that a long polar wave brings, the highest frequency in any direction is 1130 cm⁻¹, and that vibration's kinetic energy is 60% Be and 34% O."]}, "run_times": {"this_calculation": ["Our DFT code, HSE06+D3 DFPT Γ-point phonons with their ground state (28 atoms, 18 k-points): 12 min on 16 vCPUs (Intel Xeon).", "Our DFT code, r²SCAN DFPT Γ-point phonons with their ground state, 2 runs (28 atoms): 86 s (18 k-points) and 6.4 min (48 k-points) on 16 vCPUs (Intel Xeon).", "Our DFT code, HSE06 single point (28 atoms, 12 k-points): 45 s on 16 vCPUs (Intel Xeon).", "Our DFT code, HSE06 DFPT permittivity and Born charges with their ground state (28 atoms, 12 k-points): 2.5 min on 16 vCPUs (AMD EPYC).", "Together these used 6.3 vCPU-hours."]}}